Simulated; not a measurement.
{"formula": "Ca2Cu2Zn", "space_group": "C2/c", "property": "relaxed structure and formation energy", "method": {"name": "r²SCAN", "program": "dft", "known_error": "On alloys and other crystals with few anions or none in our tests, it missed measured formation enthalpies by 0.05 eV per atom and volumes by 1.5% on average. Its competing phases and elements may have used any of our builds. Put on one zero, their energies agreed within 0.13 meV per atom in nine of ten, but about one magnetic run in fifty ended in another state."}, "notes": ["A learned potential took the relaxation's first steps, and DFT finished it. No distortion of lower symmetry was looked for, except any that an order of spins or orbitals brings, so the crystal may be unstable against one.", "The hull is built from a list of measured and predicted phases of these elements, in the same method. Most of those were relaxed by a learned potential and then loosely by DFT, which in a few left the potential's cell as it was.", "In our tests the cohesive energies of 22 transition metals missed by 0.4 eV per atom on average, and a compound carries its elements' errors in proportion.", "The states at the Fermi level are averaged over about 0.1 eV.", "The formation energy is relative to fcc Ca, fcc Cu and hcp Zn."], "structure": {"cell": {"a": 9.694, "b": 5.662, "c": 7.704, "beta": 102.84}, "sites": [["Ca", "8f", 0.1496, 0.1346, 0.1488], ["Cu", "8f", 0.1337, 0.3639, 0.502], ["Zn", "4e", 0, 0.6275, 0.25]], "relaxed_in": "r²SCAN", "before_relaxation": {"source": "a calculated one from the Alexandria database", "space_group": "C2/c", "cell": {"a": 9.854, "b": 5.724, "c": 7.723, "beta": 103.31}, "sites": [["Ca", "8f", 0.1489, 0.1353, 0.1475], ["Cu", "8f", 0.1351, 0.3623, 0.5011], ["Zn", "4e", 0, 0.6361, 0.25]]}}, "values": {"formation_energy_eV_per_atom": -0.17, "energy_above_hull_meV_per_atom": 8, "cohesive_energy_eV_per_atom": 2.86, "band_gap_eV": 0.0, "states_at_fermi_level_per_eV_per_atom": 0.46, "unenhanced_sommerfeld_coefficient_mJ_per_K2_per_mol_of_atoms": 1.09, "density_g_per_cm3": 4.39, "volume_Å3_per_atom": 20.62, "magnetic_order": "none", "dimensions_of_bonding": 3, "is_polar": false, "nearest_neighbours_Å": {"Cu–Zn": 2.54, "Ca–Cu": 3.02}, "neighbours": {"Ca": "6 Cu (1 at 3.02, 3 at 3.03 and 2 at 3.05 Å), 4 Zn at 3.31 to 3.38 Å and 5 Ca (1 at 3.57, 3 at 3.59 and 1 at 3.61 Å)", "Cu": "2 Zn at 2.54 and 2.56 Å, 2 Cu at 2.60 and 3.01 Å and 6 Ca (1 at 3.02, 3 at 3.03 and 2 at 3.05 Å)", "Zn": "4 Cu (2 at 2.54 and 2 at 2.56 Å) and 8 Ca at 3.31 to 3.38 Å [distorted icosahedron]"}, "lowest_mixture_of_other_formulas": [{"formula": "Ca3Cu3Zn", "space_group": "Cmcm", "share_of_atoms": 0.467, "formation_energy_eV_per_atom": -0.159, "structure_is_by_analogy": true}, {"formula": "Ca3Cu4Zn2", "space_group": "C2/m", "share_of_atoms": 0.3, "formation_energy_eV_per_atom": -0.188, "structure_is_from": "OQMD"}, {"formula": "Ca3Cu2Zn2", "space_group": "Pbcm", "share_of_atoms": 0.233, "formation_energy_eV_per_atom": -0.201, "structure_is_by_analogy": true}], "energy_above_that_mixture_meV_per_atom": 8}, "notes_on_the_results": {"notes": ["Another structure of this formula, one from Alexandria in space group Immm, lies 3 meV per atom below the crystal, which counts as a tie, and has nearly the same volume.", "The relaxed crystal is itself among the listed phases, one from Alexandria.", "No lower state came from starting with parallel or opposed spins."]}, "run_times": {"relaxation_and_ground_state": ["The learned potential PET-MAD, first guess at the structure, which DFT may not use (10 atoms): 15 s on 4 vCPUs (Intel Xeon).", "r²SCAN single point, 2 runs (10 atoms): 16 s (192 k-points, light settings) and 18 s (48 k-points, spin-polarised) on 4 vCPUs (AMD EPYC).", "r²SCAN single point, 9 runs: from 12 s (10 atoms, 192 k-points, spin-polarised, light settings) to 25 s (20 atoms, 96 k-points, spin-polarised, light settings) on 16 vCPUs (AMD EPYC), summing to 2.6 min.", "r²SCAN relaxation, 2 runs (10 atoms, 5 steps): 16 s (196 k-points) and 20 s (450 k-points) on 16 vCPUs (AMD EPYC).", "r²SCAN single point with band energies (10 atoms, 240 k-points, bands at 297 k-points): 15 s on 16 vCPUs (AMD EPYC).", "Together these used 58 vCPU-minutes."]}}